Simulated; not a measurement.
{"formula": "YInO3", "space_group": "P6_3cm", "property": "point defect", "of": {"defect": "Mg on In's site"}, "method": {"name": "r²SCAN supercell at one k-point, searched from several starting structures in PBEsol, relaxed in VASP, given its energies by single points in our DFT code, corrected for its size, and set against HSE06's band edges, with VASP's changes of energy in a larger supercell of 210 atoms", "program": "VASP 6.6.1 for the supercells' structures, with our DFT code for their energies, our DFT code for the band edges and the permittivity, and pydefect 0.10.1 for the correction", "known_error": "Twenty-four acceptors' levels were 0.26 eV from measured ones on average, and mostly too deep, and localised holes were up to 0.8 eV too deep; formation energies were 0.5 eV off for Schottky and Frenkel pairs, nearly all in halides, and a like calculation of neutral oxygen vacancies was 0.8 eV off; those tests had no larger supercell, with which 21 acceptors' error fell from 0.22 to 0.16 eV. All those tests but the oxygen vacancies' had VASP's energies for the supercells, and not our DFT code's. The cells weren't relaxed again in our DFT code, which would usually change the energies only slightly. A capture's relaxation and emission peak are more sensitive to that."}, "notes": ["Charges from +3 to −1 were calculated, in a supercell of 90 atoms whose images lie 10.9 Å apart. There, at one mean-value k-point, away from Γ, VASP relaxed 27 defect structures with PBEsol, and then, with r²SCAN, the best at each charge that the defect held. A relaxation stops, often at its first step in the second functional, once it is predicted to gain under 4 meV more in the first or 8 meV in the second, and that gain is counted. One that runs out of steps may have up to 50 meV left. The size correction (after Kumagai and Oba) uses a static permittivity of 12.5 to 12.7 by axis.", "The remaining notes are on the crystal's structure and ground state.", "The gap in r²SCAN is typically 20 to 30% too narrow, by our tests."], "caution": "Some of these results are doubtful; see the notes after them.", "values": {"host_band_gap_eV": 3.57, "stable_charges": [1, 0, -1], "transition_levels": [{"charges": "+1/0", "above_valence_band_eV": null, "below_conduction_band_eV": null}, {"charges": "0/-1", "above_valence_band_eV": 1.1, "below_conduction_band_eV": 2.46, "kind": "hole localised at the defect"}], "formation_energy_with_fermi_level_at_valence_band_top_eV": {"+1": 0.83, "0": 1.48, "-1": 2.58}, "formation_energy_with_fermi_level_in_mid_gap_eV": 0.79, "growth_for_these_energies": {"favours_the_defect": "most", "chemical_potentials_from_elements_at_0_K_eV": {"Mg": -4.85, "In": -2.98}, "in_equilibrium_with": ["O₂ gas at 1000 K and 1 bar", "solid In₂O₃ from the Materials Project", "solid MgO from the Materials Project"]}, "unpaired_electrons": {"+1": 0, "0": 1, "-1": 0}, "capture_of_a_carrier": {"charge_before": 0, "captures": "electron", "zero_phonon_line_eV": 2.46, "relaxation_energy_eV": 1.09, "mean_phonon_energy_meV": 47, "huang_rhys_factor": 23.2, "classical_barrier_to_nonradiative_capture_eV": 0.44, "emission_peak_if_radiative_eV": 1.38, "emission_width_at_300_K_eV": 0.63}}, "structure": {"cell": {"a": 6.288, "c": 12.27}, "sites": [["Y", "2a", 0, 0, 0], ["Y", "4b", "1/3", "2/3", 0.0356], ["In", "6c", 0.3334, 0, 0.2702], ["O", "2a", 0, 0, 0.3022], ["O", "4b", "1/3", "2/3", 0.2422], ["O", "6c", 0.3059, 0, 0.0991], ["O", "6c", 0.3622, 0, 0.4397]], "relaxed_in": "r²SCAN", "starting_structure": "a measured one from the Crystallography Open Database"}, "ground_state": {"method": "r²SCAN", "program": "our DFT code", "energy_above_hull_meV_per_atom": 4, "magnetic_order": "none"}, "notes_on_the_results": {"notes": ["Aligned by the mean electrostatic potential, HSE06's valence-band top lies 0.69 eV below r²SCAN's, and its conduction-band bottom 0.24 eV above r²SCAN's, whose gap is 2.64 eV with the supercell's settings. Unless it is said below, a deep level stays put while those edges move, so its depth changes by that edge's shift.", "The formation energies and levels are from single points in our DFT code with r²SCAN, at the same k-point, on the structures that VASP relaxed: the perfect cell's and the defect's at charges of +2, +1, 0 and −1, and also as the trapped hole distorts it. The elements' energies are our DFT code's too, as the chemical potentials are. The structures, the spins, the orbitals that decide which states count, the changes in the larger supercell and the relaxation that follows a capture are VASP's. So are r²SCAN's own gap and band edges above, and the energy by which the perfect crystal traps a carrier, which therefore compares only roughly with the energies here.", "With r²SCAN, VASP also relaxed the states that are stable or nearly so in a larger supercell, of 210 atoms whose images lie 13.8 Å apart, and corrected them likewise. That changed their energies by −0.02 eV at +1, −0.05 eV at 0 with the hole trapped and −0.01 eV at −1. The results include those changes, while the structures, the relaxation that follows a capture and any other state's energy are the first cell's. Counting from the valence-band top, the first cell alone gave (+1/0) unsettled at 0.67 eV; (0/−1) at 1.07 eV.", "The level (+1/0) isn't settled, since if the localised hole comes out too deep, it comes out too near the valence band. The crossing (+1/−1) doesn't depend on that, and lies 0.87 eV above the valence-band top. At the level (0/−1) the hole is localised on a single O (one with 1 Mg and 3 Y neighbours). Its energy is taken from the orbital that it empties, in the distorted cell with that orbital filled, since r²SCAN would spread it out, and moves with the valence-band top from r²SCAN to HSE06.", "At a charge of −1, it has 5 O at 2.04 to 2.09 Å, where In had 5 O at 2.09 to 2.13 Å. At a charge of +1, it has 5 O at 1.94 to 2.06 Å, where In had 5 O at 2.09 to 2.13 Å, and lies 0.3 Å off the site, and one O atom has moved 1.1 Å off its site, and two O have formed a bond of 1.49 Å. At a charge of 0 the defect has the localised hole. 68% of its orbital is on one O, with 8% on another O nearby. The first O's bond to Mg, of 2.07 Å, lengthens by 0.04 Å, and its 3 bonds to Y, of 2.29 to 2.33 Å, lengthen by between 0.15 and 0.19 Å.", "These energies put the crystal 4 meV per atom above its competing phases of other formulas, which is within the functional's error, so it is taken as level with them, which narrows the chemical potentials' range or fixes them.", "At a charge of 0 the defect can capture an electron from the conduction-band bottom, which frees 2.46 eV. The atoms then move, by 2.7 amu^½ Å in mass-weighted distance, and give 1.09 eV to phonons, so the emission peaks at 1.38 eV. Of that relaxation, 0.29 eV is the correction for the cell's size, mostly for the ions' polarisation beyond it. The motion and its forces are only those within the cell. By the forces that set off that motion, the phonons' mean energy is 47 meV, and so the Huang–Rhys factor is 23. That makes the band 0.53 eV wide at half its height in the cold, and 0.63 eV at 300 K. The two states' parabolas cross 0.44 eV up, which is the classical barrier to capture without light. Any error in HSE06's gap passes into these energies. Stiff modes rule the phonons' mean energy, so the Huang–Rhys factor is a lower bound. In our tests in GaN, this method's emission peaks were 0.15 to 0.9 eV too low.", "By this method a hole also traps itself in the perfect crystal, by 0.37 eV, so no more than the rest of its depth binds it to the defect.", "These numbers aren't settled, and are only for information. Counted from the valence-band top, the runs put the level (+1/0) at 0.65 eV.", "O₂ is taken as no richer than at 1000 K and 1 bar, and all else is at 0 K. With the Fermi level less than 0.99 eV below the conduction-band bottom its energy is below zero, so it would form until it had pushed the Fermi level back.", "The charge 0 is stable by only 0.23 eV, which is within this method's error, so it may not be stable at all. This Mg has no valence electron left to give once the defect's charge is −1, so at +1 the further holes are on the host's atoms. Only the nearest neighbours are listed, so longer bonds may be left out. HSE06 often makes so wide a gap too narrow, by a few tenths of an eV or, in the widest, by over 2 eV, so levels may lie further from one edge or both than is given, and one just inside the true gap may be missed. The edges' error also passes into the formation energies of charged states, and of those with a shallow or localised carrier.", "The remaining notes are on the crystal's structure and ground state.", "Learned potentials relaxed some other structures of this formula and put them higher, and DFT didn't calculate them, so one may still be lower."]}, "run_times": {"this_property": ["Our DFT code, r²SCAN single point, 7 runs: from 22 s (30 atoms, 32 k-points) to 2.5 min (90 atoms, 1 k-point, spin-polarised, charged cell) on 4 vCPUs (Intel Xeon), summing to 8.8 min.", "Our DFT code, HSE06 single point with band energies (30 atoms, 32 k-points, bands at 3 k-points): 97 s on 16 vCPUs (AMD EPYC).", "Our DFT code, r²SCAN single point with band energies, 2 runs (30 atoms, 75 k-points): 42 s (bands at 4 k-points) and 69 s (bands at 13 k-points) on 4 vCPUs (Intel Xeon).", "Our DFT code, r²SCAN DFPT Γ-point phonons, permittivity and Born charges with their ground state (30 atoms, 75 k-points, further k-points of its own for the field's response): 14 min on 4 vCPUs (Intel Xeon Platinum 8375C).", "pydefect, finite-size charge corrections, 38 runs: 2 to 5 s each on 4 vCPUs, summing to 99 s.", "Its runs, timed or not, include those on the perfect crystal, and any on an element, but not those behind its hull of competing phases."]}}